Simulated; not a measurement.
{"material": "amorphous SiO₂/largely crystalline HfO₂ with an oxide layer of 50% Ge and 50% Y", "family": "dipole layers between amorphous silica and largely crystalline hafnia", "design": {"dopant": "Y", "codopant": "Ge", "share": 50}, "added_cations_1e14_per_cm2": {"Ge": 3.63, "Y": 3.63}, "method": "Learned potentials made this structure. NEP89 quenched the two films, and PET-MAD relaxed them, and then, with every mass set to 25 u, melted the middle of the stack at 5000 K, held it at 3200 K for 4.5 ps, cooled it to 1400 K in 9 ps and then to 100 K, and relaxed it. r²SCAN at 500 eV (PAW, Γ point, dipole correction) then relaxed it for up to 12 steps, towards 0.12 eV/Å. Atoms tagged 0 stayed where the potentials put them, and those tagged 2 moved as one body. The undoped stacks' and crystalline oxides' values were calculated beforehand in the DFT code, with the same PAW files. A threshold shift is the vacuum step of a blank, which is the same stack with a layer of HfO₂, less this stack's.", "check_against_measurements": "This method missed its check: for six elements, differences between mean shifts were 0.32 V off, where 0.25 was allowed and predicting no change gives 0.44. That supports a large change's direction, and not its size. The other quantities are unchecked. No measured shift was compared for Ge. Measured with Y alone, in other stacks: −0.14 V for 0.1 nm of its oxide, and −0.22 V for 0.7 nm (Zheng et al., IEEE Transactions on Electron Devices, 2022).", "limits": "There is no silicon channel, gate metal or fixed charge, and the layer was put at the interface by hand. The potentials have no explicit long-range electrostatics. PET-MAD's energies favour large dipoles more than r²SCAN's do, so it probably exaggerates differences between layers. The slab's free faces can set its gap. The melt's height is fixed by an assumed volume for each oxide, which the added thickness mostly repeats.", "note": "This is one small glass. Its step scatters from glass to glass by 0.6 to 1.2 V, depending on the layer, so only the mean of many is a prediction. A state's shares are as the DFT code divides it among the atoms, and another division would give other shares.", "zero_of_the_shifts": "The blank only adds HfO₂ to HfO₂, which should shift nothing, yet its vacuum step lies 0.26 ± 0.05 V from that of the stack with no layer, for an unknown cause. So the zero of these shifts is unsure by about that much, and those from the blank were mostly more negative than the measured ones. This layer's mean shift is negative from the blank and positive from the stack with no layer, so the calculation doesn't show which way it moves a threshold.", "threshold_shift_of_all_cells_V": {"mean": -0.162, "standard_error": 0.073, "cells": 127, "mean_from_the_stack_with_no_layer": 0.098}, "r2SCAN": {"vacuum_step_hafnia_less_silica_eV": -1.942, "slab_gap_eV": 4.078, "highest_filled_state_shares": {"Si": 0.03, "O": 0.95, "Hf": 0.0, "Y": 0.01, "Ge": 0.0}, "lowest_empty_state_shares": {"Si": 0.01, "O": 0.49, "Hf": 0.38, "Y": 0.02, "Ge": 0.09}, "threshold_shift_V": -0.15, "largest_force_left_eV_per_angstrom": 0.06, "dopants": {"Ge": {"effective_coordination_number": 4.17, "oxygen_bond_angstrom": 1.777, "share_of_its_oxygens_on_Si": 0.27, "share_of_its_oxygens_on_Hf": 0.6}, "Y": {"effective_coordination_number": 5.11, "oxygen_bond_angstrom": 2.23, "share_of_its_oxygens_on_Si": 0.6, "share_of_its_oxygens_on_Hf": 0.4}}, "Si_O_Si_bridges": 42, "oxygens_on_one_Si": 12, "O_O_bonds": 0}, "structure_from_the_learned_potentials": {"cell_angstrom": [10.5, 10.5, 29.0], "elements": "Si O Si Si Si O O O O Si O O Si O O O O O Si O O Si O O Si Si O Si O Si O O O O Si O O Si O Si O O O Si Si O Si Si Si O Si O O O Si O O O O O O O O Si O O O O O Si O O O Hf Hf Hf Hf Hf Hf O Hf O Hf O O O O O Hf Hf O O O O Hf O O O Hf O O O O O Hf O O O O Hf Hf Hf Hf O O O O O O O O Hf O Hf O O O Hf O O O O Hf O O O O Hf O Hf O O Hf O Y Ge Y O O Y Y O O O O O O O O O O Ge O O Ge Ge", "tags": "1111011000111011111000110010011000100100011110010011110001100100001101111212212111112121222112222111121212112122121122111121122111221122222212221111111111111111111111", "positions_angstrom": [[0.27, 8.094, 11.266], [9.796, 0.232, 13.988], [6.106, 8.991, 11.162], [2.613, 7.876, 9.29], [8.864, 7.868, 6.292], [0.015, 1.87, 11.89], [1.76, 7.699, 10.674], [5.533, 2.681, 6.629], [7.373, 4.471, 5.99], [2.384, 2.802, 8.845], [6.863, 10.364, 14.632], [9.266, 3.735, 10.289], [4.426, 3.822, 14.04], [10.433, 10.126, 8.52], [3.273, 9.352, 9.295], [8.716, 1.165, 9.696], [9.556, 7.981, 10.175], [3.208, 1.542, 9.581], [8.196, 7.491, 9.39], [9.747, 3.645, 5.341], [7.304, 3.575, 8.434], [9.928, 2.061, 5.721], [4.765, 5.07, 15.005], [0.364, 9.644, 11.849], [4.35, 5.27, 8.749], [6.373, 3.944, 7.14], [8.4, 8.871, 16.356], [0.784, 9.171, 7.508], [3.167, 4.187, 8.63], [0.832, 5.734, 13.08], [0.674, 4.465, 12.019], [6.188, 0.344, 5.611], [8.029, 0.079, 7.456], [1.421, 7.861, 8.194], [0.15, 3.291, 11.045], [2.064, 2.247, 7.382], [4.922, 0.519, 7.963], [5.484, 4.078, 11.345], [10.311, 8.581, 6.371], [8.949, 4.845, 6.122], [3.718, 6.763, 8.829], [3.104, 2.943, 14.276], [5.075, 8.071, 11.969], [8.568, 4.476, 9.019], [4.135, 0.22, 9.338], [1.906, 10.106, 6.825], [2.13, 1.106, 6.248], [0.363, 0.509, 12.71], [5.07, 1.144, 6.463], [5.334, 5.141, 7.481], [7.173, 3.445, 13.535], [7.225, 9.816, 11.952], [5.322, 10.339, 10.421], [8.059, 5.889, 9.6], [7.746, 10.481, 5.85], [3.649, 1.097, 5.665], [9.071, 6.394, 5.617], [5.203, 5.093, 10.131], [4.402, 4.558, 12.537], [9.815, 1.931, 7.35], [0.899, 1.515, 5.25], [0.091, 5.167, 14.425], [9.45, 4.824, 7.679], [9.256, 0.728, 8.289], [8.181, 7.773, 7.777], [7.981, 8.925, 5.411], [2.337, 6.222, 13.343], [6.934, 4.295, 12.158], [8.751, 1.072, 5.133], [2.607, 1.47, 14.734], [6.847, 8.162, 9.961], [1.148, 3.068, 9.81], [3.863, 0.546, 15.183], [6.973, 9.161, 23.438], [5.17, 7.597, 18.7], [8.723, 6.576, 22.339], [5.221, 1.325, 22.336], [3.373, 4.957, 19.701], [5.221, 6.574, 22.34], [6.537, 6.089, 18.067], [7.005, 4.919, 19.633], [5.261, 9.054, 16.515], [8.47, 2.118, 18.228], [6.97, 8.502, 18.483], [1.72, 10.456, 23.807], [5.113, 1.138, 20.206], [10.476, 5.168, 21.859], [0.475, 4.124, 17.155], [10.472, 9.163, 23.438], [1.721, 6.575, 22.343], [10.469, 10.417, 21.854], [3.728, 0.816, 17.944], [1.524, 3.807, 19.618], [3.47, 10.412, 21.852], [10.472, 3.911, 23.44], [6.973, 2.438, 22.048], [1.72, 2.761, 23.864], [5.72, 2.845, 14.037], [8.863, 7.776, 18.164], [3.442, 6.365, 18.255], [8.874, 3.811, 19.349], [8.723, 8.012, 23.866], [0.085, 6.686, 18.574], [5.221, 10.453, 23.809], [7.028, 10.06, 19.794], [10.473, 7.694, 22.048], [1.797, 6.213, 20.298], [2.103, 9.333, 16.387], [8.72, 10.454, 23.813], [3.41, 10.221, 19.799], [8.723, 1.326, 22.338], [3.472, 9.161, 23.437], [0.075, 10.294, 19.715], [1.722, 8.015, 23.867], [1.682, 9.048, 19.778], [5.184, 9.092, 20.111], [6.974, 10.411, 21.853], [3.471, 7.687, 22.051], [5.207, 6.311, 20.243], [1.803, 1.089, 20.115], [1.751, 0.734, 13.548], [5.196, 2.325, 18.572], [10.471, 2.445, 22.046], [1.62, 2.678, 17.93], [1.267, 6.8, 16.294], [6.973, 7.688, 22.049], [8.719, 5.203, 23.81], [1.79, 7.745, 17.979], [8.674, 1.125, 20.075], [8.58, 6.274, 20.111], [5.222, 2.761, 23.863], [3.468, 5.16, 21.857], [10.473, 5.152, 19.787], [5.237, 3.824, 19.915], [6.969, 5.162, 21.855], [3.471, 2.438, 22.049], [5.22, 5.202, 23.812], [3.47, 3.91, 23.44], [8.723, 2.762, 23.866], [1.719, 1.327, 22.335], [6.36, 7.352, 14.877], [5.222, 8.012, 23.863], [6.972, 3.909, 23.438], [1.722, 5.204, 23.819], [6.852, 5.45, 16.004], [6.805, 8.892, 15.597], [4.355, 6.792, 13.494], [10.487, 1.278, 18.143], [5.444, 2.56, 10.953], [0.12, 10.415, 16.207], [7.153, 1.24, 11.049], [6.83, 0.907, 18.26], [8.948, 6.115, 16.649], [8.769, 1.455, 16.132], [3.591, 8.851, 18.214], [3.507, 3.424, 18.062], [10.472, 9.082, 17.897], [7.943, 2.018, 13.179], [10.496, 7.017, 12.452], [8.892, 9.095, 19.853], [1.614, 1.658, 16.024], [0.064, 5.559, 16.126], [7.913, 4.182, 14.699], [6.835, 3.43, 17.884], [8.225, 0.916, 14.55], [3.736, 10.011, 16.646]]}, "structure_after_r2SCAN": {"cell_angstrom": [10.5, 10.5, 29.0], "elements": "Si O Si Si Si O O O O Si O O Si O O O O O Si O O Si O O Si Si O Si O Si O O O O Si O O Si O Si O O O Si Si O Si Si Si O Si O O O Si O O O O O O O O Si O O O O O Si O O O Hf Hf Hf Hf Hf Hf O Hf O Hf O O O O O Hf Hf O O O O Hf O O O Hf O O O O O Hf O O O O Hf Hf Hf Hf O O O O O O O O Hf O Hf O O O Hf O O O O Hf O O O O Hf O Hf O O Hf O Y Ge Y O O Y Y O O O O O O O O O O Ge O O Ge Ge", "tags": "1111011000111011111000110010011000100100011110010011110001100100001101111212212111112121222112222111121212112122121122111121122111221122222212221111111111111111111111", "positions_angstrom": [[0.236, 8.085, 11.241], [9.478, 0.196, 13.799], [6.075, 9.031, 11.129], [2.607, 7.868, 9.29], [8.864, 7.868, 6.292], [-0.108, 1.87, 11.818], [1.74, 7.689, 10.674], [5.533, 2.681, 6.629], [7.373, 4.471, 5.99], [2.384, 2.802, 8.845], [6.47, 10.497, 14.463], [9.223, 3.747, 10.264], [4.227, 3.904, 13.9], [10.433, 10.126, 8.52], [3.244, 9.355, 9.294], [8.724, 1.174, 9.692], [9.543, 7.99, 10.137], [3.186, 1.54, 9.584], [8.174, 7.501, 9.38], [9.747, 3.645, 5.341], [7.304, 3.575, 8.434], [9.928, 2.061, 5.721], [4.559, 5.141, 14.872], [0.337, 9.638, 11.819], [4.35, 5.27, 8.749], [6.373, 3.944, 7.14], [8.062, 8.965, 16.042], [0.784, 9.171, 7.508], [3.167, 4.187, 8.63], [0.703, 5.719, 13.057], [0.592, 4.449, 12.007], [6.188, 0.344, 5.611], [8.029, 0.079, 7.456], [1.421, 7.861, 8.194], [0.097, 3.292, 11.004], [2.064, 2.247, 7.382], [4.922, 0.519, 7.963], [5.426, 4.143, 11.299], [10.311, 8.581, 6.371], [8.949, 4.845, 6.122], [3.718, 6.763, 8.829], [2.861, 3.079, 14.073], [4.985, 8.134, 11.871], [8.546, 4.501, 9.003], [4.103, 0.221, 9.318], [1.906, 10.106, 6.825], [2.13, 1.106, 6.248], [0.153, 0.508, 12.643], [5.07, 1.144, 6.463], [5.334, 5.141, 7.481], [7.007, 3.508, 13.492], [7.178, 9.875, 11.927], [5.292, 10.37, 10.394], [8.025, 5.903, 9.592], [7.746, 10.481, 5.85], [3.649, 1.097, 5.665], [9.071, 6.394, 5.617], [5.232, 5.165, 10.093], [4.252, 4.606, 12.393], [9.815, 1.931, 7.35], [0.899, 1.515, 5.25], [-0.07, 5.157, 14.389], [9.45, 4.824, 7.679], [9.256, 0.728, 8.289], [8.181, 7.773, 7.777], [7.981, 8.925, 5.411], [2.195, 6.201, 13.337], [6.807, 4.432, 12.166], [8.751, 1.072, 5.133], [2.352, 1.675, 14.673], [6.842, 8.199, 9.952], [1.138, 3.082, 9.802], [3.63, 0.754, 15.034], [6.67, 9.502, 23.134], [4.909, 7.892, 18.416], [8.42, 6.918, 22.035], [4.917, 1.666, 22.032], [3.127, 5.237, 19.418], [4.917, 6.915, 22.036], [6.369, 6.452, 17.826], [6.724, 5.219, 19.387], [4.892, 9.088, 16.254], [8.194, 2.409, 17.92], [6.655, 8.886, 18.18], [1.416, 10.797, 23.503], [4.837, 1.438, 19.921], [10.172, 5.509, 21.556], [0.045, 4.35, 17.288], [10.169, 9.505, 23.135], [1.417, 6.916, 22.039], [10.165, 10.758, 21.551], [3.543, 1.002, 17.697], [1.296, 4.124, 19.531], [3.166, 10.754, 21.548], [10.168, 4.252, 23.137], [6.669, 2.779, 21.745], [1.416, 3.103, 23.56], [5.526, 2.929, 13.951], [8.497, 8.005, 17.877], [3.254, 6.578, 17.938], [8.512, 4.069, 19.16], [8.419, 8.354, 23.562], [-0.292, 6.995, 18.411], [4.917, 10.795, 23.505], [6.72, 10.386, 19.511], [10.169, 8.035, 21.744], [1.563, 6.611, 19.895], [1.821, 9.518, 16.194], [8.416, 10.795, 23.509], [3.143, 10.484, 19.523], [8.419, 1.667, 22.034], [3.168, 9.502, 23.133], [-0.309, 10.518, 19.414], [1.418, 8.356, 23.563], [1.363, 9.4, 19.56], [4.899, 9.382, 19.857], [6.67, 10.752, 21.549], [3.167, 8.028, 21.747], [4.926, 6.6, 19.956], [1.533, 1.471, 19.7], [1.405, 0.81, 13.654], [4.925, 2.613, 18.282], [10.168, 2.786, 21.742], [1.354, 2.798, 17.988], [1.019, 6.896, 16.231], [6.669, 8.029, 21.746], [8.415, 5.544, 23.506], [1.501, 7.88, 17.899], [8.363, 1.418, 19.791], [8.263, 6.557, 19.86], [4.918, 3.103, 23.559], [3.164, 5.502, 21.553], [10.148, 5.361, 19.455], [4.976, 4.104, 19.638], [6.666, 5.503, 21.551], [3.167, 2.78, 21.745], [4.916, 5.544, 23.509], [3.167, 4.251, 23.136], [8.42, 3.103, 23.562], [1.415, 1.668, 22.031], [6.076, 7.421, 14.647], [4.918, 8.354, 23.559], [6.668, 4.25, 23.134], [1.418, 5.546, 23.516], [6.61, 5.552, 15.849], [6.458, 8.976, 15.34], [4.183, 6.857, 13.346], [10.135, 1.499, 17.896], [5.413, 2.633, 10.886], [-0.077, 10.66, 15.968], [7.081, 1.278, 10.936], [6.555, 1.232, 17.966], [8.686, 6.289, 16.466], [8.492, 1.553, 15.888], [3.27, 9.063, 18.041], [3.19, 3.639, 17.878], [10.119, 9.321, 17.635], [7.738, 2.095, 13.047], [10.402, 7.012, 12.412], [8.548, 9.366, 19.615], [1.418, 1.935, 15.988], [-0.202, 5.679, 16.049], [7.743, 4.207, 14.679], [6.543, 3.754, 17.562], [7.927, 0.913, 14.358], [3.45, 10.163, 16.432]]}, "run_times": ["melt and quench of 2 cells with the learned potential PET-MAD, 64 runs (166 atoms): 2,985 to 5,822 s each on 4 vCPUs (AMD EPYC, Intel Xeon).", "r²SCAN relaxation, 128 runs (166 atoms): 103 to 894 s each on 16 vCPUs (AMD EPYC, Intel Xeon).", "HSE06 single point, 4 runs (166 atoms): 470 to 863 s each on 16 vCPUs (AMD EPYC, Intel Xeon)."]}